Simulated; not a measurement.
{"material": "amorphous Zr₅₇Ti₂₂Bi₂₁ oxide", "family": "optical oxide films and glasses", "design": {"base": "Zr", "second": "Bi", "second_percent": 21, "third": "Ti", "third_percent": 22, "fourth": null, "fourth_percent": 0}, "nominal_atomic_percent": {"Bi": 7.25, "O": 65.46, "Ti": 7.6, "Zr": 19.69}, "method": "One cell of this glass, which learned potentials quenched from the melt and DFT then relaxed. One cell's values scatter about the glass's. Springs kept the hot anions from pairing. So fast a quench leaves more disorder than a real glass has, and the composition may really crystallise or unmix. VASP then calculated the cells in r²SCAN+rVV10 at one k-point, without spin. A cell counts as relaxed if no force is over 0.15 eV/Å. A learned potential proposes how the ions follow a strain or a field, and directions in which it slides are pinned. That can leave one cell's modulus a fifth too high. The moduli are Voigt's averages, an upper bound. Neighbours are counted within 1.32 times the cation's usual distance to its three nearest anions, and their means are over the cations. The mean bond length averages each kind of bond's median. The formation energy is from the elements' crystals and molecules, whose runs had their own cutoff and k-meshes, with no correction. The electrons' responses are plain r²SCAN's. The spectrum is of independent electrons on a finer mesh, with the empty bands raised by HSE06's shift. Tauc's line is fitted where α is 30,000 to 200,000 per cm, and no gap is given where it ends well below the cells' lowest transitions. The index is at 633 nm, from ε∞ in a finite field, with that spectrum's dispersion.", "check_against_measurements": {"summary": "Against measurements on dense films and bulk glasses of oxides and oxynitrides, this method's mean error, and its root-mean-square error in a change, were: density 1% low and 5% (45 cases); Young's modulus 18% low and 21% (29 cases); index 1% high and 3% (34 cases); dielectric constant κ 3% low and 37% (76 cases); Tauc gap 13% low and 23% (31 cases, and 1 with no value). Over amorphous materials of all sorts, they were 1% high and 2% for 50 bond lengths, and 1% high and 13% for 53 coordination numbers. No formation energy or thermal conductivity was compared.", "properties": {"density": {"bar": "met", "least_change_taken_as_resolved": "12%"}, "Young's modulus": {"bar": "missed, with an error in a change of 21% (23% among films), against a bar of 11% and 64% for predicting no change", "least_change_taken_as_resolved": "26%"}, "refractive index": {"bar": "missed, with an error in a change of 4.1% among films, against a bar of 3.5% and 19% for predicting no change", "least_change_taken_as_resolved": "7%"}, "dielectric constant κ": {"bar": "missed, with an error in a change of 37% (45% among films), against a bar of 15% and 90% for predicting no change", "least_change_taken_as_resolved": "57%"}, "Tauc gap": {"bar": "missed, with an error in a change of 23%, against a bar of 9% and 39% for predicting no change", "least_change_taken_as_resolved": "26%"}, "mean bond length": {"bar": "missed, with an error in a change of 2.7% among films, against a bar of 2% and 22% for predicting no change", "least_change_taken_as_resolved": "4%"}, "mean coordination number": {"bar": "missed, with an error in a change of 13% (15% among films), against a bar of 10% and 69% for predicting no change", "least_change_taken_as_resolved": "17%"}}}, "atoms_in_the_cell": {"Bi": 8, "O": 66, "Ti": 7, "Zr": 20}, "density_g_per_cm3": 6.239, "youngs_modulus_gpa": 109.885, "mean_coordination": 6.057, "mean_bond_length_angstrom": 2.135, "formation_energy_ev_per_atom": -3.135, "bulk_modulus_gpa": 97.985, "shear_modulus_gpa": 41.842, "failures": [], "structure_from_the_learned_potential": {"cubic_cell_side_angstrom": 10.937, "positions_angstrom": {"Bi": [[9.589, 10.814, 1.323], [10.9, 7.35, 6.468], [5.799, 4.137, 8.171], [4.962, 5.491, 4.209], [1.555, 4.991, 3.703], [6.605, 0.751, 2.769], [5.583, 9.282, 9.649], [8.58, 6.32, 2.938]], "O": [[0.917, 3.978, 10.451], [1.392, 0.927, 8.377], [5.54, 6.294, 7.451], [9.785, 9.544, 10.408], [8.854, 10.733, 6.297], [4.621, 7.413, 5.491], [2.967, 5.6, 8.25], [0.417, 3.85, 5.181], [2.059, 8.574, 1.31], [2.651, 6.794, 2.901], [9.983, 7.8, 8.381], [3.019, 3.749, 1.162], [7.704, 0.12, 0.38], [1.208, 6.507, 10.707], [10.13, 4.965, 1.456], [9.237, 2.49, 6.168], [9.635, 0.926, 8.785], [6.928, 6.3, 4.498], [6.689, 7.546, 10.605], [5.137, 1.315, 6.929], [2.821, 3.238, 9.002], [1.371, 9.333, 9.974], [1.186, 1.097, 0.203], [5.282, 6.133, 1.969], [0.292, 9.343, 4.358], [6.936, 2.71, 0.622], [5.274, 2.561, 2.836], [10.654, 8.566, 1.813], [3.5, 10.73, 9.312], [9.501, 4.903, 9.35], [8.864, 4.317, 3.587], [4.299, 0.079, 4.385], [0.158, 5.413, 7.252], [8.719, 8.166, 5.326], [4.048, 6.699, 10.807], [2.99, 2.611, 6.444], [9.624, 7.027, 10.814], [2.625, 10.773, 6.44], [6.945, 5.266, 9.605], [4.046, 8.441, 8.244], [1.814, 0.03, 2.389], [7.728, 3.059, 8.282], [0.174, 2.996, 7.818], [8.506, 1.827, 2.772], [4.42, 9.423, 0.549], [0.255, 6.685, 3.821], [5.271, 8.658, 3.05], [5.415, 3.873, 5.573], [8.568, 10.127, 3.268], [0.103, 2.652, 2.489], [6.633, 1.313, 4.824], [8.229, 5.886, 7.143], [5.392, 1.903, 9.655], [9.423, 2.401, 10.863], [0.038, 9.917, 7.353], [2.646, 5.399, 5.576], [7.522, 8.365, 8.102], [2.001, 7.888, 6.993], [4.836, 4.427, 10.442], [2.676, 2.052, 3.878], [7.504, 5.239, 1.337], [3.695, 1.167, 0.933], [7.247, 10.936, 8.513], [2.72, 9.009, 4.081], [6.144, 9.405, 5.827], [0.122, 0.93, 4.93]], "Ti": [[3.713, 6.984, 7.204], [4.555, 9.164, 4.537], [1.194, 8.165, 3.073], [10.631, 5.383, 10.745], [0.222, 8.211, 0.065], [5.955, 5.908, 0.217], [9.444, 9.714, 4.763]], "Zr": [[2.61, 10.4, 0.4], [2.094, 9.683, 8.043], [7.575, 1.613, 9.835], [6.791, 0.224, 6.487], [2.042, 0.028, 4.44], [10.699, 1.062, 6.946], [8.289, 6.742, 9.239], [1.957, 2.106, 1.961], [4.868, 2.727, 0.696], [3.54, 1.54, 8.225], [9.337, 4.177, 7.407], [6.877, 7.393, 6.263], [9.974, 2.701, 4.26], [0.272, 2.158, 9.766], [1.863, 4.195, 7.056], [9.197, 9.745, 8.481], [2.817, 5.007, 10.329], [3.982, 7.707, 1.65], [4.556, 2.15, 4.974], [8.64, 3.469, 1.521]]}}, "structure_relaxed_by_dft": {"cubic_cell_side_angstrom": 10.916, "positions_angstrom": {"Bi": [[9.546, 10.853, 1.315], [10.87, 7.299, 6.478], [5.75, 4.145, 8.145], [4.958, 5.506, 4.196], [1.495, 4.929, 3.721], [6.546, 0.688, 2.752], [5.606, 9.317, 9.664], [8.628, 6.335, 2.897]], "O": [[0.909, 3.962, 10.49], [1.423, 0.909, 8.371], [5.561, 6.25, 7.368], [9.757, 9.549, 10.396], [8.864, 10.713, 6.311], [4.598, 7.424, 5.473], [3.027, 5.584, 8.256], [0.271, 3.878, 5.221], [2.024, 8.552, 1.276], [2.581, 6.722, 2.844], [10.002, 7.79, 8.412], [3.021, 3.761, 1.191], [7.627, 0.115, 0.389], [1.196, 6.508, 10.65], [10.116, 4.98, 1.485], [9.194, 2.443, 6.186], [9.642, 0.931, 8.754], [6.94, 6.313, 4.487], [6.701, 7.552, 10.603], [5.127, 1.29, 6.907], [2.792, 3.237, 9.025], [1.361, 9.324, 9.928], [1.171, 1.095, 0.214], [5.276, 6.12, 1.98], [0.347, 9.296, 4.345], [6.923, 2.743, 0.583], [5.259, 2.541, 2.811], [10.611, 8.535, 1.815], [3.519, 10.695, 9.292], [9.458, 4.858, 9.374], [8.779, 4.281, 3.555], [4.304, 0.073, 4.336], [0.201, 5.403, 7.386], [8.75, 8.19, 5.331], [4.032, 6.707, 10.81], [2.985, 2.6, 6.465], [9.593, 7.014, 10.819], [2.588, 10.728, 6.375], [6.901, 5.291, 9.549], [4.086, 8.441, 8.204], [1.793, 0.032, 2.356], [7.702, 3.066, 8.262], [0.193, 2.977, 7.803], [8.457, 1.799, 2.719], [4.408, 9.422, 0.596], [0.175, 6.634, 3.778], [5.319, 8.618, 3.05], [5.394, 3.859, 5.552], [8.572, 10.122, 3.284], [0.085, 2.655, 2.533], [6.639, 1.332, 4.798], [8.284, 5.897, 7.11], [5.368, 1.892, 9.629], [9.415, 2.336, 10.871], [0.055, 9.885, 7.322], [2.604, 5.384, 5.576], [7.524, 8.352, 8.101], [2.006, 7.854, 6.999], [4.825, 4.431, 10.424], [2.644, 2.031, 3.885], [7.51, 5.264, 1.279], [3.674, 1.178, 0.924], [7.247, 0.003, 8.496], [2.757, 8.959, 3.969], [6.168, 9.405, 5.801], [0.061, 0.868, 4.882]], "Ti": [[3.717, 6.985, 7.188], [4.568, 9.146, 4.515], [1.16, 8.104, 3.031], [10.606, 5.378, 10.73], [0.224, 8.207, 0.049], [5.954, 5.916, 0.219], [9.485, 9.737, 4.758]], "Zr": [[2.599, 10.385, 0.394], [2.122, 9.663, 8.017], [7.559, 1.629, 9.801], [6.814, 0.249, 6.463], [2.021, 10.898, 4.39], [10.715, 1.047, 6.921], [8.28, 6.739, 9.239], [1.94, 2.121, 1.958], [4.86, 2.737, 0.71], [3.57, 1.555, 8.246], [9.349, 4.165, 7.395], [6.904, 7.397, 6.229], [9.849, 2.662, 4.262], [0.281, 2.149, 9.742], [1.874, 4.195, 7.089], [9.204, 9.732, 8.454], [2.806, 5.015, 10.331], [3.963, 7.699, 1.676], [4.536, 2.141, 4.971], [8.607, 3.478, 1.507]]}}, "run_times": ["melt and quench on the learned potential PET-MAD-S 1.6 (with VASP's single points, to correct its pressure), 6 runs (99 to 104 atoms): 5,859 to 7,125 s each on 4 vCPUs (Intel Xeon).", "r²SCAN+rVV10 relaxation in VASP, 6 runs (99 to 104 atoms): 341 to 1,271 s each on 16 vCPUs (AMD EPYC, Intel Xeon).", "r²SCAN response to a field in VASP, 4 runs (99 to 104 atoms): 1,029 to 2,140 s each on 16 vCPUs (AMD EPYC, Intel Xeon).", "r²SCAN response to a field in VASP (again, by damped steps, as the Born charges had missed their sum rule), 4 runs (99 to 104 atoms): 1,661 to 3,050 s each on 16 vCPUs (AMD EPYC, Intel Xeon).", "r²SCAN+rVV10 force constants in VASP, 4 runs (99 to 104 atoms): 415 to 911 s each on 16 vCPUs (AMD EPYC, Intel Xeon).", "r²SCAN+rVV10 elastic constants in VASP, 6 runs (99 to 104 atoms): 715 to 1,470 s each on 16 vCPUs (AMD EPYC, Intel Xeon).", "HSE06 levels in VASP, 4 runs (99 to 104 atoms): 170 to 317 s each on 16 vCPUs (AMD EPYC, Intel Xeon).", "r²SCAN optical spectrum in VASP, 4 runs (99 to 104 atoms): 520 to 1,243 s each on 16 vCPUs (AMD EPYC, Intel Xeon)."]}